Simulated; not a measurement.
{"formula": "Sr2MnWO6", "space_group": "Fm-3m", "property": "relaxed structure and formation energy", "method": {"name": "r²SCAN+U (U = 1.7 eV on Mn and 3 eV on W)", "program": "dft", "known_error": "On oxides and halides with a U in our tests, it missed measured formation enthalpies by 0.03 eV per atom and volumes by 1% on average. Its competing phases and elements may have used any of our builds. Put on one zero, their energies agreed within 0.13 meV per atom in nine of ten, but about one magnetic run in fifty ended in another state."}, "notes": ["A learned potential took the relaxation's first steps, and DFT finished it. No distortion of lower symmetry was looked for, except any that an order of spins or orbitals brings, so the crystal may be unstable against one.", "The values with spin–orbit coupling rest on a further run, with no atom moved and the spins started along c. All the others leave it out.", "The hull is built from a list of measured and predicted phases of these elements, in the same method. Most of those were relaxed by a learned potential and then loosely by DFT, which in a few left the potential's cell as it was.", "The energies of the metals with a U, and of O₂, F₂ and Cl₂, each have a shift that is fitted to measured formation enthalpies.", "The formation energy is relative to fcc Sr (ferromagnetic in r²SCAN, unlike the real metal; the moments lower that metal by about 8 meV per Sr atom), Mn's fitted energy, W's fitted energy and O₂'s fitted energy.", "The relaxed crystal is itself among the listed phases, one from the Materials Project.", "Its gap is called direct or indirect in the zone of the magnetic cell, which is twice as large as the crystal's primitive cell and folds its bands.", "The formation energy isn't corrected for spin–orbit coupling.", "In our tests on oxides of divalent Mn or Ni, the gap in r²SCAN with a U was mostly too narrow, by up to 1.8 eV.", "r²SCAN+U can choose the wrong magnetic order, or give one to a crystal that really has none."], "values": {"formation_energy_eV_per_atom": -2.757, "energy_above_hull_meV_per_atom": 28, "band_gap_eV": 1.9, "gap_is_direct": true, "least_direct_gap_eV": 1.9, "density_g_per_cm3": 6.48, "volume_Å3_per_atom": 13.06, "magnetic_order": "antiferromagnetic", "kind_of_order_is_decided_in_this_method": true, "net_moment_μB_per_formula_unit": 0.0, "band_gap_with_spin_orbit_eV": 1.88, "dimensions_of_bonding": 3, "is_polar": false, "nearest_neighbours_Å": {"W–O": 1.91, "Mn–O": 2.11, "Sr–O": 2.85}, "neighbours": {"Sr": "12 O at 2.85 Å [SrO₁₂ cuboctahedron]", "Mn": "6 O at 2.11 Å [MnO₆ octahedron]", "W": "6 O at 1.91 Å [WO₆ octahedron]", "O": "1 W at 1.91 Å, 1 Mn at 2.11 Å (W–O–Mn 180°) and 4 Sr at 2.85 Å"}, "shortest_distances_of_other_pairs_Å": {"Sr–Mn": 3.49, "Sr–W": 3.49}, "lowest_mixture_of_other_formulas": [{"formula": "Sr7W4O19", "space_group": "C2/m", "share_of_atoms": 0.6, "formation_energy_eV_per_atom": -2.918, "structure_is_from": "the Materials Project"}, {"formula": "MnO", "space_group": "Fm-3m", "share_of_atoms": 0.2, "formation_energy_eV_per_atom": -1.97, "structure_is_from": "the Materials Project"}, {"formula": "Sr3WO6", "space_group": "Cc", "share_of_atoms": 0.2, "formation_energy_eV_per_atom": -2.989, "structure_is_from": "the Materials Project"}], "energy_above_that_mixture_meV_per_atom": -15}, "measured": ["Measured: density 6.59 g/cm³ (cubic, (NH4)3FeF6 type, calculated from lattice constant).", "Measured on Sr2MnWO6 (P21/c): volume 12.92 Å³/atom (diffraction)."], "structure": {"cell": {"a": 8.054}, "sites": [["Sr", "8c", 0.25, 0.25, 0.25], ["Mn", "4a", 0, 0, 0], ["W", "4b", 0.5, 0.5, 0.5], ["O", "24e", 0.2625, 0, 0]], "relaxed_in": "r²SCAN+U (U = 1.7 eV on Mn and 3 eV on W)", "before_relaxation": {"source": "a calculated one from the Materials Project", "space_group": "Fm-3m", "cell": {"a": 8.156}, "sites": [["Sr", "8c", 0.25, 0.25, 0.25], ["Mn", "4a", 0, 0, 0], ["W", "4b", 0.5, 0.5, 0.5], ["O", "24e", 0.2611, 0, 0]]}}, "notes_on_the_results": {"notes": ["Through its 12 O, Sr shares faces with 6 Sr, 4 Mn and 4 W, and corners with 12 Sr. Through its 6 O, Mn shares faces with 8 Sr, and corners with 6 W. Through its 6 O, W shares faces with 8 Sr, and corners with 6 Mn.", "The crystal lies 28 meV per atom above another structure of this formula, a measured one (COD 1532958) in space group P2_1/c. That structure has a formation energy of −2.785 eV per atom and 13.0 Å³ per atom, and is listed with 20 atoms in its primitive cell. On its own mesh of k-points, that structure's gap is 1.8 eV in r²SCAN+U (a full calculation may find another magnetic order, and a gap that differs by about 1 eV).", "Occupations of the d shells' natural orbitals, out of 1 for each spin, with U = 1.7 eV on Mn and 3 eV on W: Mn, majority 0.99 × 5 and minority 0.10 × 2, 0.04 × 3; W, 0.40 × 2, 0.35 × 3 in both spins."]}, "run_times": {"relaxation_and_ground_state": ["The learned potential PET-OMat, first guess at the structure, which DFT may not use (10 atoms): 9 s on 4 vCPUs (AMD EPYC).", "r²SCAN+U single point, 6 runs (spin-polarised): from 6 s (10 atoms, 4×4×4 k-mesh, light settings) to 12 s (10 atoms, 8×8×8 k-mesh) on 4 vCPUs (AMD EPYC), summing to 58 s.", "r²SCAN+U single point (20 atoms, 256 k-points, spin-polarised): 14 s on 16 vCPUs (AMD EPYC).", "r²SCAN+U relaxation (10 atoms, 4×4×4 k-mesh, spin-polarised, 5 steps): 13 s on 4 vCPUs (AMD EPYC).", "r²SCAN+U single point with band energies, 2 runs (20 atoms, 256 k-points, spin-polarised): 20 s (bands at 46 k-points) and 23 s (bands at 43 k-points) on 16 vCPUs (AMD EPYC).", "r²SCAN+U single point with band energies (20 atoms, 36 k-points, bands at 8 k-points, spin-polarised): 13 s on 4 vCPUs (AMD EPYC).", "r²SCAN+U+SOC single point with band energies (20 atoms, 36 k-points, bands at 8 k-points): 25 s on 16 vCPUs (AMD EPYC).", "Together these used 28 vCPU-minutes."]}}